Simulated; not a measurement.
{"formula": "Sr2BiTe", "space_group": "Cmcm", "property": "Bader charges", "method": {"name": "r²SCAN+rVV10, with Bader's analysis of the density", "program": "our DFT code", "known_error": "In our tests on over 100 crystals, our DFT code's and VASP's mean charges of an element differed by 0.01 e in the median, and by about 0.3 e at most, in perchlorates, where our DFT code's match a calculation with all the electrons."}, "notes": ["Sites are numbered by element in the order of the structure's list, and are given only where an element's atoms differ by 0.05 e or more.", "A Bader charge is not an oxidation state: in a salt it's usually smaller, and in an alloy it also counts how the atoms share the space.", "Our own script averages the atoms' charges, and gives any maximum of the density on a bond between two like atoms of a non-metal or metalloid to those atoms.", "Electrons between the atoms, as in an electride, count as an atom's unless the density has a maximum there.", "The values leave out spin–orbit coupling."], "structure": {"cell": {"a": 4.788, "b": 26.114, "c": 4.701}, "sites": [["Sr", "4c", 0, 0.0626, 0.25], ["Sr", "4c", 0, 0.3148, 0.25], ["Bi", "4c", 0, 0.4502, 0.25], ["Te", "4c", 0, 0.188, 0.25]], "relaxed_in": "r²SCAN+rVV10", "starting_structure": "a calculated one from the Alexandria database"}, "values": {"mean_charges_e": {"Sr": 1.41, "Bi": -1.32, "Te": -1.5}, "charges_of_unlike_sites_e": {"Sr1": 1.36, "Sr2": 1.47}, "mean_basin_volumes_Å3": {"Sr": 21.3, "Bi": 50.5, "Te": 53.9}}, "ground_state": {"method": "r²SCAN+rVV10", "program": "our DFT code", "energy_above_hull_meV_per_atom": 102, "magnetic_order": "none"}, "notes_on_the_results": {"notes": ["The remaining notes are on the crystal's structure and ground state.", "Spin–orbit coupling takes the ground state's density of states at the Fermi level from 0.47 to 0.25 per eV per atom."]}, "run_times": {"this_property": ["Our DFT code, r²SCAN+rVV10 single point with Bader charges (8 atoms, 324 k-points): 15 s on 16 vCPUs (Intel Xeon)."]}}